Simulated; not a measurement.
{"material": "amorphous Zr₆₈Al₃₂ oxide", "nominal_atomic_percent": {"Al": 11.27, "O": 64.79, "Zr": 23.94}, "how_its_cells_were_made": "The learned potential PET-MAD-S 1.6 cooled 6 melts of about 100 atoms (starting temperature 3600 to 4000 K) at 79 to 88 K/ps, with its pressure corrected to DFT's, to 45% of their starting temperature, and then to 300 K in a few ps. VASP, in r²SCAN+rVV10 without spin, then relaxed each glass's atoms and volume at 0 K. Springs kept the hot anions from pairing. So fast a quench leaves more disorder than a real glass has, and the composition may really crystallise or unmix.", "cell": "Number 4 of 6. One cell's values scatter about the glass's.", "atoms_in_the_cell": {"Al": 12, "O": 66, "Zr": 24}, "structure": {"method": "A learned potential's quench, last relaxed in r²SCAN+rVV10 by our DFT code.", "cubic_cell_side_angstrom": 10.797, "positions_angstrom": {"Al": [[5.86, 5.21, 4.58], [4.03, 0.54, 8.29], [2.13, 1.95, 0.5], [2.69, 4.57, 5.13], [6.19, 9.13, 8.66], [0.48, 0.12, 1.07], [4.49, 8.41, 0.36], [0.86, 0.34, 8.81], [1.9, 2.16, 6.67], [4.69, 2.98, 9.91], [6.41, 6.65, 2.26], [8.72, 1.1, 3.04]], "O": [[7.01, 2.03, 7.41], [3.54, 1.99, 7.37], [5.22, 8.05, 9.61], [1.55, 1.04, 5.32], [7.49, 0.43, 4.23], [2.08, 5.95, 4.22], [7.12, 5.91, 8.84], [9.88, 5.92, 3.46], [0.84, 4.3, 8.85], [2.75, 1.69, 2.21], [9.13, 3.62, 9.18], [8.74, 0.26, 6.7], [0.94, 6.69, 6.59], [8.15, 2.82, 3.21], [5.43, 3.91, 3.29], [5.92, 9.47, 5.14], [3.01, 3.02, 10.26], [9.25, 7.74, 10.42], [5.38, 10.34, 7.66], [6.93, 8.19, 2.73], [2.27, 0.1, 0.49], [9.53, 6.18, 8.31], [10.03, 0.95, 4.26], [3.56, 5.82, 9.64], [9.59, 3.52, 6.31], [7.01, 4.32, 5.73], [1.25, 9.03, 5.68], [3.66, 7.98, 6.91], [10.77, 9.71, 8.05], [0.15, 5.88, 0.18], [10.75, 3.58, 3.63], [9.23, 0.85, 9.41], [2.48, 10.45, 8.41], [7.28, 5.41, 3.31], [0.88, 7.33, 2.42], [9.34, 6.09, 5.78], [0.68, 1.38, 10.26], [2.81, 8.36, 1.0], [9.67, 8.85, 4.88], [4.9, 6.88, 1.19], [4.91, 6.47, 3.66], [0.44, 1.53, 7.55], [10.58, 9.71, 0.06], [9.23, 4.33, 1.08], [6.23, 6.74, 5.83], [10.09, 1.29, 1.74], [5.23, 4.01, 8.61], [1.65, 3.89, 6.36], [5.38, 1.79, 5.37], [7.67, 8.53, 7.85], [4.38, 4.7, 5.66], [7.14, 5.84, 0.73], [1.09, 10.51, 2.73], [1.48, 7.62, 9.41], [2.72, 3.12, 4.16], [0.88, 3.3, 0.95], [5.67, 1.85, 1.82], [4.49, 0.15, 3.48], [5.41, 4.01, 0.33], [4.96, 1.24, 9.72], [5.09, 9.88, 1.16], [7.15, 10.0, 9.86], [3.44, 8.58, 3.64], [7.7, 2.35, 0.34], [7.77, 0.04, 1.83], [2.35, 5.3, 1.5]], "Zr": [[10.55, 10.45, 5.72], [6.74, 0.36, 6.08], [3.05, 10.21, 2.29], [0.63, 7.87, 0.36], [9.08, 9.51, 9.34], [7.85, 6.63, 7.07], [8.88, 4.37, 4.45], [6.33, 9.96, 3.07], [9.02, 2.1, 7.74], [0.32, 5.04, 2.15], [4.43, 2.19, 3.49], [9.78, 2.58, 0.04], [5.49, 3.32, 6.76], [6.54, 0.73, 0.35], [1.84, 8.35, 7.54], [1.02, 1.85, 3.56], [4.68, 7.95, 5.25], [3.09, 6.83, 2.58], [8.87, 5.72, 10.22], [0.0, 4.99, 7.24], [6.93, 3.72, 1.79], [2.02, 4.86, 10.27], [5.49, 5.77, 10.03], [0.11, 7.34, 4.7]]}}, "density": {"method": "The volume that VASP's r²SCAN+rVV10 gave after the learned potential's quench.", "known_error": "It was 4% from the measured density (root mean square) in 45 oxide glasses and dense films.", "g_per_cm3": 4.71}, "thermal_conductivity": {"method": "Calculated by the harmonic theory of Allen and Feldman, in r²SCAN+rVV10 without spin, by our plane-wave PAW DFT code. That relaxed the cell's atoms again at its volume, to 0.003 eV/Å, and found its force constants by perturbation theory, at 500 eV and Γ. They were interpolated to 4×4×4 wavevectors, with the long-ranged forces of the Born charges. A mode's diffusivity sums its couplings to the others by the heat flux, and we gave that sum's delta function a Gaussian's standard deviation of 1.2 meV, which is four spacings of the lower half of the modes. The modes have Bose–Einstein statistics, and the structure is frozen at every temperature. Anharmonicity, the long free paths of sound waves, any electrons' heat and a film's interfaces are left out.", "known_error": "It usually reads low, and it failed its check on films. For about 55 bulk oxide glasses at room temperature, it gave a median 0.8 of the measured value, and 0.65 to 1.1 for eight in ten. About a quarter of those were measured as diffusivities, which we multiplied by our own heat capacities. For 19 oxide and nitride films the median was 0.8 too, but that range was 0.5 to 1.6, and it predicted the changes between one laboratory's films no better than assuming none. In–Zn and In–Ga–Zn oxides read 0.45 to 0.75, and no oxide of Hf or Zr could be checked. Other temperatures are nearly unchecked, and the cold values can be much lower still, as Si₃N₄'s was at 100 K.", "at_300_k_w_per_m_k": 1.01, "along_x_y_and_z_at_300_k_w_per_m_k": [1.02, 1.04, 0.955], "by_temperature_w_per_m_k": {"100 K": 0.463, "150 K": 0.667, "200 K": 0.818, "250 K": 0.927, "300 K": 1.01, "400 K": 1.1, "500 K": 1.16, "600 K": 1.19}}, "dielectric_response": {"method": "Perturbation theory in r²SCAN+rVV10 by our DFT code, on a shifted 2×2×2 mesh, with the ions' part from the harmonic modes at Γ. One soft mode can dominate that part in a cell.", "known_error": "These weren't themselves checked against measurements. In 356 oxide cells both constants were a median 2% above those of a method in VASP, whose static constant erred by about 25% against measured oxides. That one was 1.6 to 1.8 times too high for five of nine films with much La or Zr, and only 0.4 to 0.6 of the four highest measured constants, those of Nb₂O₅, SrTa₂O₆, LaLuO₃ and a bismuth borate.", "electronic_dielectric_constant": 4.05, "static_dielectric_constant": 17.2, "mean_born_charges_e": {"Al": 2.93, "O": -2.35, "Zr": 5.0}}, "run_times": ["r²SCAN+rVV10 relaxation, perturbation theory with a field and Allen–Feldman sums in our DFT code (102 atoms): 492 s on 16 vCPUs (AMD EPYC)."]}